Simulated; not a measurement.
{"film": "amorphous Ta₂O₅", "guest": "Os", "charge": "+3", "method": "Plane-wave PAW DFT in our DFT code, at Γ, in fixed periodic cells with one added atom of the guest. Many starts were proposed by a learned potential, and r²SCAN found every structure here, with a cutoff of 330 eV, coarse grids and a held total spin. Energies are single points at those structures, with a free spin and the program's search for lower electronic states, in r²SCAN, r²SCAN+rVV10 and PBEsol at 570 eV, and in HSE06 and DD-PBE0 at 510 eV. (The cutoffs are smooth, and the program's warnings quote their upper ends, 10% higher.) Another method may prefer another site, spin or path than r²SCAN's. DD-PBE0 is PBE0 with 1/ε∞ of exact exchange, here 0.23. A full shell with a wide gap was tested for a magnetic state only in r²SCAN. There is no spin–orbit coupling, and no thermal or zero-point term. A cell's highest filled and lowest empty Kohn–Sham levels are given where they lie at the guest, shifted for its images, which can put them outside the gap.", "cells": "The film is modelled by 6 periodic cells, with no surface, which were chosen from 8 for a low energy and a wide gap. First the learned potential PET-MAD-S 1.6 quenched them from the melt at a median rate of about 70 K/ps, with springs to keep hot anions from pairing. r²SCAN, in an earlier build of our DFT code, then aged each by keeping whichever of over 100 local disturbances lowered it, and r²SCAN+rVV10 relaxed it to zero stress. This record uses 3 of them.", "check_against_measurements": "This film and charge haven't been checked. In the method's main check, which it missed, singly charged ions' barriers in SiO₂ and As₂Se₃ were about a quarter too low. Six looser comparisons were from 56% too low to 31% too high, and four disputed or doubtful measurements were missed by factors of 2 to 9.", "known_errors": "Cells' barriers scatter by a median 21% of their mean. A missed chain leaves a barrier too high, and a missed site too low. Searched twice as hard from another seed, 11 barriers under 2.8 eV moved by a mean of 7% (37% at worst). Higher ones are usually too high: 11 moved by a mean of 12% (39% at worst), mostly downwards. The RPA, at r²SCAN's structures, differed from 113 full shells' barriers by a mean of 4%, and VASP's r²SCAN from 14 barriers by 1%. In cells four times as large, 9 barriers at charge +1 moved by a mean of 1.4%, and 3 other saddles weren't found again. Real films have rarer and deeper traps, and other defects, than a few small cells do.", "film_alone": {"atoms_in_a_cell": {"O": 75, "Ta": 30}, "density_g_per_cm3": 7.82, "r²SCAN_permittivity_at_Γ_as_a_median_of_three_cells": {"static": 22.33, "optical": 4.35}, "gap_at_Γ_eV": {"r²SCAN": 3.74, "r²SCAN+rVV10": 3.73, "PBEsol": 3.27, "HSE06": 4.81, "DD-PBE0": 5.39}}, "definitions": "A cell's barrier is the highest top on the lowest chain of hops found that takes the guest from its lowest site to a site at least 10 Å away, and counts from the lowest site. The search, in r²SCAN, pulled the guest from the low sites in many directions, ran elastic bands between some of them, converged the saddles that mattered, and relaxed to both sides of each. The other methods were run only at the first site and r²SCAN's one or two highest tops, so they can miss their own highest. It's that atom's own barrier, with no field and no other defect. The charge is the whole cell's, and the barrier has no correction for its images. The film's strain energy is that of its atoms as they stand, with the guest taken away, over the untouched film. Its lasting change compares the last site with the first, each emptied and relaxed. Two of the film's atoms count as bonded up to 0.33 Å over their covalent radii's sum, unless both are Si, Ge, B or P and they share two or more N, O or C neighbours. A bond is listed as broken or made only if their distance also changes by over 0.5 Å, and a metal's contacts with metals, Si or Ge aren't listed.", "mean_barrier_eV": {"r²SCAN": 2.46, "r²SCAN+rVV10": 2.46, "PBEsol": 2.44, "HSE06": 2.61, "DD-PBE0": 2.61}, "methods_spread_percent_of_r²SCAN's": 7, "methods_agree_on_the_cells'_order": true, "rates": {"about": "log₁₀ of the rate a second of such a move, from each method's mean barrier, with an assumed prefactor of 10¹³ a second, no field, and the film and the charge unchanged. An error of 0.2 eV is 1.5 powers of ten at 400 °C.", "100 °C": {"r²SCAN": -20.2, "r²SCAN+rVV10": -20.2, "PBEsol": -20.0, "HSE06": -22.3, "DD-PBE0": -22.3, "r²SCAN's_slowest_and_fastest_cells": [-23.4, -18.2]}, "400 °C": {"r²SCAN": -5.4, "r²SCAN+rVV10": -5.4, "PBEsol": -5.3, "HSE06": -6.5, "DD-PBE0": -6.5, "r²SCAN's_slowest_and_fastest_cells": [-7.2, -4.3]}}, "by_cell": {"cell 2": {"search": "12 paths that a learned potential proposed, 378 pulls and 20 bands met 257 sites and 53 converged saddles, in 18,150 force calls, of which the last 2,016 gained little or nothing.", "barrier_eV": {"r²SCAN": 2.31, "r²SCAN+rVV10": 2.31, "PBEsol": 2.38, "HSE06": 2.43, "DD-PBE0": 2.44}, "r²SCAN": {"lowest_site": {"film's_bonds_changed": {"broken": {"Ta–O": 2}, "made": {"Ta–O": 3}}, "neighbours_Å": "O 1.97, O 2.01, O 2.01, O 2.10, O 2.15, O 2.15", "guest's_Bader_charge_e": 1.65, "cell's_moment_μB": 1.0, "guest's_Hirshfeld_moment_μB": 0.73, "highest_filled_level": {"over_the_film's_valence_edge_eV": 1.38, "share_on_the_guest": 0.53}, "lowest_empty_level": {"over_the_film's_valence_edge_eV": 2.6, "share_on_the_guest": 0.55}, "film's_strain_energy_eV": 5.74}, "highest_top": {"distance_from_the_lowest_site_Å": 9.6, "film's_bonds_changed_since_then": {"broken": {"Ta–O": 1}, "made": {"Ta–O": 2}}, "guest's_Bader_charge_e": 1.46, "cell's_moment_μB": 1.0, "guest's_Hirshfeld_moment_μB": 0.69, "highest_filled_level": {"over_the_film's_valence_edge_eV": 0.69, "share_on_the_guest": 0.53}, "lowest_empty_level": {"over_the_film's_valence_edge_eV": 1.74, "share_on_the_guest": 0.5}, "film's_strain_energy_eV": 4.81}, "hops": [{"top_eV": 2.28, "next_site_eV": 0.25, "neighbours_there_Å": "O 2.00, O 2.03, O 2.06, O 2.06, O 2.07, O 2.08", "guest_moves_Å": 2.7, "film's_largest_move_Å": 0.7, "lesser_sites_passed": 1}, {"top_eV": 2.25, "neighbours_at_the_top_Å": "O 1.91, O 2.01, O 2.03, O 2.04, O 2.10, O 2.54, Ta 2.58", "next_site_eV": 1.37, "guest_moves_Å": 3.4, "film's_largest_move_Å": 0.5, "lesser_sites_passed": 5}, {"top_eV": 2.03, "neighbours_at_the_top_Å": "O 1.97, O 1.98, O 2.00, O 2.01, O 2.22", "next_site_eV": 0.28, "neighbours_there_Å": "O 1.91, O 1.98, O 2.04, O 2.05, O 2.07", "guest_moves_Å": 1.8, "film's_largest_move_Å": 1.2, "lesser_sites_passed": 2}, {"top_eV": 1.57, "neighbours_at_the_top_Å": "O 1.89, O 1.89, O 1.98, O 2.13", "next_site_eV": 0.79, "neighbours_there_Å": "O 1.79, O 1.89, O 1.90, O 2.09", "guest_moves_Å": 1.8, "film's_largest_move_Å": 1.0, "lesser_sites_passed": 3}, {"top_eV": 2.1, "next_site_eV": 0.69, "neighbours_there_Å": "O 1.96, O 1.99, O 2.03, O 2.04, O 2.05, O 2.11, Ta 2.55", "guest_moves_Å": 2.6, "film's_largest_move_Å": 1.8, "lesser_sites_passed": 6}, {"top_eV": 2.31, "next_site_eV": 1.91, "neighbours_there_Å": "O 1.94, O 1.99, O 2.01, O 2.03, O 2.04, O 2.44", "guest_moves_Å": 1.6, "film's_largest_move_Å": 0.7, "lesser_sites_passed": 2}], "film's_bonds_changed_at_the_end": {"broken": {"Ta–O": 3}, "made": {"Ta–O": 2}}, "lasting_change_in_the_film_eV": 0.0}}, "cell 3": {"search": "19 paths that a learned potential proposed, 627 pulls and 33 bands met 416 sites and 80 converged saddles, in 29,451 force calls, of which the last 4,096 gained little or nothing. It had gone on from a lower site that was found after it first ended.", "barrier_eV": {"r²SCAN": 2.69, "r²SCAN+rVV10": 2.73, "PBEsol": 2.6, "HSE06": 2.75, "DD-PBE0": 2.76}, "r²SCAN": {"lowest_site": {"film's_bonds_changed": {"broken": {"Ta–O": 3}, "made": {"Ta–O": 3}}, "neighbours_Å": "O 1.97, O 2.00, O 2.05, O 2.09, O 2.10, O 2.25", "guest's_Bader_charge_e": 1.65, "cell's_moment_μB": 1.0, "guest's_Hirshfeld_moment_μB": 0.76, "highest_filled_level": {"over_the_film's_valence_edge_eV": 1.48, "share_on_the_guest": 0.61}, "lowest_empty_level": {"over_the_film's_valence_edge_eV": 2.55, "share_on_the_guest": 0.61}, "film's_strain_energy_eV": 4.77}, "highest_top": {"distance_from_the_lowest_site_Å": 1.8, "film's_bonds_changed_since_then": {"broken": {"Ta–O": 4}, "made": {"Ta–O": 6}}, "neighbours_Å": "O 1.80, O 1.91, O 1.99, O 2.01", "guest's_Bader_charge_e": 1.43, "cell's_moment_μB": 1.0, "guest's_Hirshfeld_moment_μB": 0.71, "highest_filled_level": {"over_the_film's_valence_edge_eV": 0.75, "share_on_the_guest": 0.52}, "lowest_empty_level": {"over_the_film's_valence_edge_eV": 1.88, "share_on_the_guest": 0.51}, "film's_strain_energy_eV": 7.43}, "hops": [{"top_eV": 2.69, "neighbours_at_the_top_Å": "O 1.80, O 1.91, O 1.99, O 2.01", "next_site_eV": 0.99, "neighbours_there_Å": "O 2.00, O 2.00, O 2.01, O 2.03, O 2.09", "guest_moves_Å": 4.4, "film's_largest_move_Å": 1.7, "lesser_sites_passed": 7}, {"top_eV": 2.04, "top_is": "the highest point of a pull or a band, as no saddle converged", "neighbours_at_the_top_Å": "O 1.93, O 2.04, O 2.07, O 2.14, O 2.24, O 2.29", "next_site_eV": 1.19, "neighbours_there_Å": "O 1.93, O 2.06, O 2.06, O 2.11, O 2.14, O 2.27", "guest_moves_Å": 1.7, "film's_largest_move_Å": 1.5, "lesser_sites_passed": 1}, {"top_eV": 2.31, "neighbours_at_the_top_Å": "O 1.86, O 1.86, O 1.98, O 2.65", "next_site_eV": 1.43, "neighbours_there_Å": "O 1.83, O 1.99, O 2.01, O 2.05, O 2.14, Ta 2.52", "guest_moves_Å": 2.3, "film's_largest_move_Å": 1.4, "lesser_sites_passed": 2}, {"top_eV": 2.59, "neighbours_at_the_top_Å": "O 1.99, O 2.00, O 2.01, O 2.05, O 2.18", "next_site_eV": 0.82, "neighbours_there_Å": "O 1.91, O 1.96, O 2.00, O 2.04, O 2.15", "guest_moves_Å": 4.8, "film's_largest_move_Å": 1.6, "lesser_sites_passed": 10}, {"top_eV": 1.82, "neighbours_at_the_top_Å": "O 1.86, O 1.96, O 2.05, O 2.10, O 2.47, O 2.55", "next_site_eV": 0.45, "neighbours_there_Å": "O 1.89, O 1.99, O 2.00, O 2.07, O 2.09", "guest_moves_Å": 2.8, "film's_largest_move_Å": 0.6, "lesser_sites_passed": 3}, {"top_eV": 2.54, "top_is": "the highest point of a pull or a band, as no saddle converged", "neighbours_at_the_top_Å": "O 1.90, O 1.95, O 1.97, O 2.12, Ta 2.54", "next_site_eV": 0.61, "neighbours_there_Å": "O 1.91, O 2.00, O 2.05, O 2.08, O 2.11", "guest_moves_Å": 3.8, "film's_largest_move_Å": 1.1, "lesser_sites_passed": 3}], "film's_bonds_changed_at_the_end": {"broken": {"Ta–O": 5}, "made": {"Ta–O": 6}}, "lasting_change_in_the_film_eV": -0.13}}}, "doubts": ["Some of these results are doubtful; see the notes after them."], "notes_on_the_results": {"doubts": ["In the single step over the highest top in cell 1, one of the film's atoms moves 0.7 Å, and the guest only 0.3 Å. That may be what frees the guest, or a lower chain may avoid it.", "In the single step over the highest top in cell 2, one of the film's atoms moves 0.7 Å, and the guest only 0.3 Å. That may be what frees the guest, or a lower chain may avoid it."]}, "run_times": ["further relaxations at one charge, in r²SCAN at the searches' cutoff, in our DFT code, 3 runs (106 atoms): 206 to 260 s each on one H100.", "a stretch of the search for hops, in r²SCAN at the searches' cutoff, in our DFT code, 8 runs (106 atoms): 893 to 3,260 s each on one H100.", "searches for saddles and their ends with a learned potential, and not DFT, 8 runs (106 atoms): 294 to 561 s each on one shared H100.", "saddles from proposed paths, in r²SCAN at the searches' cutoff, in our DFT code, 4 runs (106 atoms): 179 to 951 s each on one H100.", "single points in r²SCAN, with the search for lower states, in our DFT code, 11 runs (105 to 106 atoms): 142 to 2,396 s each on 8 vCPUs (AMD EPYC 9755).", "single points in r²SCAN, then r²SCAN+rVV10, then PBEsol, with the search for lower states, in our DFT code, 9 runs (106 atoms): 424 to 1,437 s each on 8 vCPUs (AMD EPYC 9755).", "single points in HSE06, then DD-PBE0, with the search for lower states, in our DFT code, 9 runs (106 atoms): 48 to 81 s each on one H100.", "relaxations of the film with the guest taken out, in r²SCAN at the searches' cutoff, in our DFT code, 4 runs (105 atoms): 344 to 640 s each on 4 vCPUs (AMD EPYC 9755).", "bands that could complete a lower chain, in r²SCAN at the searches' cutoff, in our DFT code (106 atoms): 106 s on one H100."]}